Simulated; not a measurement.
{"formula": "YScGa4", "space_group": "F-43m", "property": "relaxed structure and formation energy", "method": {"name": "r²SCAN", "program": "dft", "known_error": "On alloys and other crystals with few anions or none in our tests, it missed measured formation enthalpies by 0.05 eV per atom and volumes by 1.5% on average. Its competing phases and elements may have used any of our builds. Put on one zero, their energies agreed within 0.13 meV per atom in nine of ten, but about one magnetic run in fifty ended in another state."}, "notes": ["A learned potential took the relaxation's first steps, and DFT finished it. No distortion of lower symmetry was looked for, except any that an order of spins or orbitals brings, so the crystal may be unstable against one.", "The hull is built from a list of measured and predicted phases of these elements, in the same method. Most of those were relaxed by a learned potential and then loosely by DFT, which in a few left the potential's cell as it was.", "In our tests the cohesive energies of 22 transition metals missed by 0.4 eV per atom on average, and a compound carries its elements' errors in proportion.", "The states at the Fermi level are averaged over about 0.1 eV.", "The formation energy is relative to hcp Y (ferromagnetic in r²SCAN, unlike the real metal; the moments lower that metal by about 40 meV per Y atom), hcp Sc (ferromagnetic in r²SCAN, unlike the real metal; the moments lower that metal by about 40 meV per Sc atom) and α-Ga.", "Our list of phases has no other structure of this formula, so none was compared."], "structure": {"cell": {"a": 7.607}, "sites": [["Y", "4a", 0, 0, 0], ["Sc", "4c", 0.25, 0.25, 0.25], ["Ga", "16e", 0.6247, 0.6247, 0.6247]], "relaxed_in": "r²SCAN", "before_relaxation": {"source": "a calculated one from the Alexandria database", "space_group": "F-43m", "cell": {"a": 7.663}, "sites": [["Y", "4a", 0, 0, 0], ["Sc", "4c", 0.25, 0.25, 0.25], ["Ga", "16e", 0.6247, 0.6247, 0.6247]]}}, "values": {"formation_energy_eV_per_atom": -0.581, "energy_above_hull_meV_per_atom": 118, "cohesive_energy_eV_per_atom": 3.83, "band_gap_eV": 0.0, "states_at_fermi_level_per_eV_per_atom": 0.35, "unenhanced_sommerfeld_coefficient_mJ_per_K2_per_mol_of_atoms": 0.81, "density_g_per_cm3": 6.23, "volume_Å3_per_atom": 18.34, "magnetic_order": "none", "dimensions_of_bonding": 3, "is_polar": false, "nearest_neighbours_Å": {"Ga–Ga": 2.68, "Sc–Ga": 3.15, "Y–Ga": 3.15}, "neighbours": {"Y": "12 Ga at 3.15 Å and 4 Sc at 3.29 Å", "Sc": "12 Ga at 3.15 Å and 4 Y at 3.29 Å", "Ga": "6 Ga (3 at 2.68 and 3 at 2.70 Å), 3 Sc at 3.15 Å and 3 Y at 3.15 Å [icosahedron]"}, "lowest_mixture_of_other_formulas": [{"formula": "ScGa2", "space_group": "Imma", "share_of_atoms": 0.5, "formation_energy_eV_per_atom": -0.624, "structure_is_from": "the Materials Project"}, {"formula": "YGa2", "space_group": "P6/mmm", "share_of_atoms": 0.5, "formation_energy_eV_per_atom": -0.773, "structure_is_from": "the Materials Project"}], "energy_above_that_mixture_meV_per_atom": 118}, "notes_on_the_results": {"notes": ["No lower state came from starting with parallel or opposed spins."]}, "run_times": {"relaxation_and_ground_state": ["The learned potential PET-MAD, first guess at the structure, which DFT may not use (6 atoms): 9 s on 4 vCPUs (AMD EPYC).", "r²SCAN single point, 9 runs: from 7 s (6 atoms, 432 k-points, light settings) to 53 s (12 atoms, 216 k-points, spin-polarised, light settings) on 4 vCPUs (Intel Xeon), summing to 2.2 min.", "r²SCAN single point (12 atoms, 256 k-points, spin-polarised, light settings): 24 s on 16 vCPUs (Intel Xeon).", "r²SCAN relaxation (6 atoms, 7×7×7 k-mesh, 5 steps): 16 s on 4 vCPUs (Intel Xeon).", "r²SCAN single point with band energies (6 atoms, 432 k-points, bands at 72 k-points): 16 s on 4 vCPUs (Intel Xeon).", "Together these used 18 vCPU-minutes."]}}